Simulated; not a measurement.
{"formula": "AlN", "space_group": "P6_3mc", "property": "the gap's shift by zero-point motion and by warming, and its slope", "method": {"name": "the gap with temperature, starting from the crystal as relaxed in r²SCAN", "program": "VASP 6.6.1; our DFT code; the learned potential PET-OMAD; the learned potential PET-MAD", "settings": {"functional": "r2SCAN"}, "run_in": "r²SCAN", "by_quantity": ["band gap: r²SCAN's gap plus its shift to 300 K, by r²SCAN's harmonic phonons, and in part a learned potential's expansion of a structure that it relaxed and DFT didn't", "slope of the gap with temperature, zero-point shift of the gap: r²SCAN's harmonic phonons, and in part a learned potential's expansion of a structure that it relaxed and DFT didn't"], "in_general": "Second-order perturbation theory (Allen, Heine and Cardona, non-adiabatic) shifts the ground state's band edges by PBEsol's or r²SCAN's harmonic phonons, corrected for long polar waves. Thermal expansion comes from a learned potential, which relaxes the crystal itself, and its effect from the ground state's method. Anharmonicity, spin–orbit coupling and excitons are omitted. PBE's zero-point shifts mostly lie within 25% of measured ones (Miglio and others, 2020), and slopes are usually too gentle. A run that names no functional takes r²SCAN where the tool allows that for the crystal, and otherwise PBEsol. In our tests on 15 crystals, r²SCAN's zero-point shifts were 40% over measured ones at the median. PBEsol's shifts are ABINIT's or Quantum ESPRESSO 7.5's, with our own pseudopotentials. r²SCAN's are VASP's, from displaced supercells. Our scripts join the sums and work out α, the expansion, supercells' force constants and, outside ABINIT, the longest waves."}, "caution": "Some of these results are doubtful; see the notes after them.", "values": {"zero-point_shift_of_the_gap_with_r²SCAN's_phonons_in_meV": -473, "shift_of_the_gap_at_300_K_from_the_static_crystal's_with_r²SCAN's_phonons_in_meV": -548, "change_of_the_gap_with_temperature_near_300_K_with_r²SCAN's_phonons_in_meV/K": -0.538, "change_of_the_gap_with_temperature_near_300_K_at_a_fixed_lattice_with_r²SCAN's_phonons_in_meV/K": -0.432, "zero-point_shift_of_the_gap_at_a_fixed_lattice_with_r²SCAN's_phonons_in_meV": -389, "shift_of_the_gap_at_300_K_at_a_fixed_lattice_with_r²SCAN's_phonons_in_meV": -451, "band_gap_at_300_K_with_r²SCAN's_phonons_in_eV": 4.33, "Fröhlich_coupling_α_of_the_more_strongly_coupled_carrier_with_r²SCAN's_phonons": 1.5}, "structure": {"cell": {"a": 3.107, "c": 4.978}, "sites": [["Al", "2b", "1/3", "2/3", 0], ["N", "2b", "1/3", "2/3", 0.3816]], "relaxed_in": "r²SCAN", "starting_structure": "a measured one from the Crystallography Open Database"}, "notes_on_the_results": {"notes": ["The gap with temperature, by the non-adiabatic theory of Allen, Heine and Cardona in VASP, with r²SCAN's electrons and harmonic phonons in the ground state's own cell. Between the ground state's band edges this calculation has a gap of 4.91 eV.", "At a fixed lattice, zero-point motion moves the valence edge (at Γ) by +206 meV and the conduction edge (at Γ) by −183, and so the gap by −389. At 300 K these are +234, −217 and −451 meV.", "For comparison, the long-range field of polar phonons alone would bind a hole by 172 meV (α = 1.5, with ⟨√m⟩² = 1.5 electron masses), and an electron by 80 meV (α = 0.7, with ⟨√m⟩² = 0.31 electron masses). That is Fröhlich's αħω, with ε∞ = 4.2, ε₀ = 8.1 and a mean polar phonon of 114 meV. The Born charges and ε∞ are by perturbation theory in our DFT code, with r²SCAN.", "The phonons' mean energy is 66 meV. The atoms' root mean square displacements along one axis at 0 and 300 K are, in pm: N 4.7 and 5.8; Al 4.1 and 5.5.", "The thermal expansion is by the quasi-harmonic approximation to first order, in the learned potential PET-OMAD, on a structure that the potential relaxed and DFT didn't. Put on the ground state's own cell, it changes the volume by +0.89% at 0 K and +1.01% at 300 K, by which temperature it has changed a by +0.37% and c by +0.27%. In r²SCAN that moves the gap by −84 and −96 meV, with a slope of −0.106 meV/K near 300 K. A second learned potential, PET-MAD, gives its own expansion, likewise of a structure that it relaxed, by which the gap in r²SCAN moves by −89 and −102 meV, with a slope of −0.114 meV/K. Such potentials' expansions are typically 10 to 20% off measurement, and they often err on which axis expands more.", "In all, the gap lies −473 meV from the static crystal's at 0 K, and −548 meV at 300 K. Near 300 K it changes by −0.538 meV/K: −0.432 by vibrations and −0.106 by expansion. With r²SCAN's static gap of 4.88 eV, that leaves 4.33 eV at 300 K.", "The phonons were calculated in one supercell, of 72 atoms and with one wave vector for its electrons, and interpolated to a mesh of 36×36×24, with a correction for longer polar waves. Halving that mesh moves the shifts at 0 and 300 K by 3 and 2 meV, and the slope by 0.02 meV/K. The sum's broadening, of 20 meV, makes the polar phonons' part of the slope a tenth or two too steep. The interpolation has the atoms' dipoles but not their quadrupoles, which overstates the piezoelectric coupling to sound, and can steepen the gap's fall by a few hundredths of a meV/K."], "on_the_method": {"caveats": ["A second learned potential, PET-MAD, gives its own expansion, likewise of a structure that it relaxed, by which the gap in r²SCAN moves by −89 and −102 meV, with a slope of −0.114 meV/K. Such potentials' expansions are typically 10 to 20% off measurement, and they often err on which axis expands more."]}}, "run_times": {"this_calculation": ["Our DFT code, r²SCAN single point, 8 runs (4 atoms): from 1 s (320 k-points) to 5 s (1,152 k-points) on 4 vCPUs, summing to 19 s.", "Our DFT code, r²SCAN DFPT permittivity and Born charges with their ground state (4 atoms, 320 k-points, 384-point k-mesh for the field's response in a reduced basis): 17 s on 4 vCPUs (Intel Xeon).", "The learned potential PET-OMAD, relaxation, and quasi-harmonic phonons in supercells (4-atom unit cell): 74 s on 4 vCPUs (AMD EPYC).", "Our DFT code, r²SCAN single point with band energies, 7 runs (4 atoms, 320 k-points): from 2 s (bands at 60 k-points) to 3 s (bands at 64 k-points) on 4 vCPUs, summing to 15 s.", "The learned potential PET-MAD, relaxation, and quasi-harmonic phonons in supercells (4-atom unit cell): 98 s on 4 vCPUs (AMD EPYC)."]}}